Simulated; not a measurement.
{"formula": "YbOs2Si2", "space_group": "I4/mmm", "property": "pair of antisites", "of": {"defect": "Os and Si on each other's sites", "charge": 0}, "method": {"name": "r²SCAN supercell, relaxed in a fixed cell", "program": "dft", "known_error": "It wasn't checked against measurement; in our tests larger cells changed it by up to 0.52 eV, and may change it by more where the two atoms aren't neighbours or leave their sites."}, "notes": ["Two nearby atoms of unlike elements, from among Os, Si and Yb, were exchanged in an antiferromagnetic supercell of 60 atoms that repeats every 10.0 Å, and all atoms were relaxed in the fixed cell.", "The values leave out spin–orbit coupling.", "The remaining notes are on the crystal's structure and ground state.", "r²SCAN binds trivalent Yb too weakly, by about 0.6 eV for each Yb atom beyond its usual error, and divalent YbCl₂ by 0.4, in our tests against measurement. It also puts Yb's filled 4f levels too high, which narrows the gap of a compound of divalent Yb or closes it."], "caution": "Some of these results are doubtful; see the notes after them.", "values": {"energy_to_exchange_two_nearby_atoms_eV": 2.49}, "structure": {"cell": {"a": 4.154, "c": 9.635}, "sites": [["Yb", "2a", 0, 0, 0], ["Os", "4d", 0, 0.5, 0.25], ["Si", "4e", 0, 0, 0.3706]], "relaxed_in": "r²SCAN", "starting_structure": "a calculated one from the Materials Project"}, "ground_state": {"method": "r²SCAN", "program": "dft", "energy_above_hull_meV_per_atom": 0, "magnetic_order": "antiferromagnetic", "kind_of_order_is_decided_in_this_method": false}, "notes_on_the_results": {"notes": ["Those differ slightly, which adds to the error of any difference between the runs, and can by itself fail a check.", "The cheapest pair that stays exchanged is Os–Si (2.38 Å), whose exchange takes 2.49 eV.", "The mean distance to the atoms that were nearest to each site goes from 2.38 to 2.47 Å with Si on Os's site (1 Os and 3 Si, which end at 2.37 to 2.55 Å) and from 2.40 to 2.44 Å with Os on Si's site (2 Si and 3 Os).", "It has a net moment of 0.11 μB.", "A learned potential (PET-OMat) gave DFT its first guesses, and found no other low minimum by pushing the atoms around this pair, leaving aside any in which it goes back. Also relaxed: Si–Yb (3.19 Å), 4.17 eV higher; Os–Yb (5.23 Å), 4.47 eV higher. Part of that comparison is only on the relaxation's coarser k-points. Os–Yb (3.18 Å) doesn't count, since on relaxing one of the two atoms goes back to its own site. A further pair was relaxed only with that potential, which puts Si–Yb (3.57 Å) higher, though it can misrank them.", "The remaining notes are on the crystal's structure and ground state.", "The magnetic order is undecided, since the lowest states are too close to rank with confidence. DFT often gives a metal weak moments that the real one lacks, so this one's may not be real.", "Spin–orbit coupling takes the ground state's density of states at the Fermi level from 1.11 to 1.52 per eV per atom. So large a change may come from a sharp peak, and is then unreliable.", "Spin–orbit coupling takes the ground state's largest spin moment from 0.32 to 0.21 μB."]}, "run_times": {"this_property": ["The learned potential PET-OMat, relaxations of a supercell with an antisite pair, 2 runs (60 atoms): 41 s (1 defect position) and 53 s (4 defect positions) on 16 vCPUs (AMD EPYC).", "r²SCAN relaxation in a fixed cell, 7 runs (60 atoms, 18 k-points, spin-polarised): from 2.6 min (4 steps) to 12 min (18 steps) on 16 vCPUs (Intel Xeon), summing to 36 min.", "r²SCAN single point, 15 runs (spin-polarised): from 33 s (10 atoms, 864 k-points) to 19 min (60 atoms, 144 k-points) on 16 vCPUs, summing to 60 min.", "r²SCAN single point (10 atoms, 108 k-points, spin-polarised): 20 s on 4 vCPUs (Intel Xeon).", "r²SCAN relaxation in a fixed cell, with its SCF unconverged (60 atoms, 18 k-points, spin-polarised): 50 min on 16 vCPUs (Intel Xeon).", "r²SCAN relaxation in a fixed cell (60 atoms, 18 k-points, spin-polarised, 16 steps): 4.8 h on 32 vCPUs (Intel Xeon).", "Together these used 192 vCPU-hours.", "Its runs, timed or not, include those on the perfect crystal."]}}